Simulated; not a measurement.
{"formula": "C11H17Br2InN4OS", "space_group": "P-1", "property": "electric field gradients and quadrupole couplings", "method": {"name": "r²SCAN+rVV10", "program": "dft", "known_error": "In our tests on 74 crystals, 83 quadrupole couplings of various elements lay typically 10% from the measured ones, and within 25% four times in five, though small ones can be far off."}, "notes": ["The gradients are for atoms at rest. Vzz is the tensor's principal value of largest size. A coupling is the size of eQVzz/h, for the isotope's tabulated quadrupole moment Q (Stone, IAEA, INDC(NDS)-0833, 2021). A site's number counts its element's sites in the structure's order.", "Spin–orbit coupling is left out, which can move the gradients at and beside In. In our tests it moved some heavy elements' by next to nothing, and Bi's in Bi₂Se₃ by over half.", "Our tests had no ²H, and no ¹⁴N in a molecule. Where water or a CH₃, NH₃ or NH₄ group turns, a measured coupling is an average, and can be far smaller.", "The remaining notes are on the crystal's structure and ground state.", "In a crystal of molecules, the gap in r²SCAN+rVV10 was typically 35 to 45% narrower than by G₀W₀ in our tests."], "caution": "Some of these results are doubtful; see the notes after them.", "values": {"sites": {"N1": {"Vzz_1e21_V_per_m2": -7.16, "asymmetry": 0.3, "isotope": "14N", "quadrupole_coupling_size_MHz": 3.54, "highest_NQR_line_MHz": 2.92}, "N2": {"Vzz_1e21_V_per_m2": 7.91, "asymmetry": 0.65, "isotope": "14N", "quadrupole_coupling_size_MHz": 3.91, "highest_NQR_line_MHz": 3.57}, "N3": {"Vzz_1e21_V_per_m2": -5.76, "asymmetry": 0.16, "isotope": "14N", "quadrupole_coupling_size_MHz": 2.85, "highest_NQR_line_MHz": 2.25}, "N4": {"Vzz_1e21_V_per_m2": -8.67, "asymmetry": 0.02, "isotope": "14N", "quadrupole_coupling_size_MHz": 4.29, "highest_NQR_line_MHz": 3.24}, "H1": {"Vzz_1e21_V_per_m2": 2.8, "asymmetry": 0.02, "isotope": "2H", "quadrupole_coupling_size_MHz": 0.193, "highest_NQR_line_MHz": 0.146}, "H2": {"Vzz_1e21_V_per_m2": 2.82, "asymmetry": 0.07, "isotope": "2H", "quadrupole_coupling_size_MHz": 0.195, "highest_NQR_line_MHz": 0.149}, "H3": {"Vzz_1e21_V_per_m2": 2.8, "asymmetry": 0.03, "isotope": "2H", "quadrupole_coupling_size_MHz": 0.193, "highest_NQR_line_MHz": 0.146}, "H4": {"Vzz_1e21_V_per_m2": 2.72, "asymmetry": 0.07, "isotope": "2H", "quadrupole_coupling_size_MHz": 0.188, "highest_NQR_line_MHz": 0.145}, "H5": {"Vzz_1e21_V_per_m2": 2.69, "asymmetry": 0.09, "isotope": "2H", "quadrupole_coupling_size_MHz": 0.186, "highest_NQR_line_MHz": 0.144}, "H6": {"Vzz_1e21_V_per_m2": 2.68, "asymmetry": 0.09, "isotope": "2H", "quadrupole_coupling_size_MHz": 0.185, "highest_NQR_line_MHz": 0.143}, "H7": {"Vzz_1e21_V_per_m2": 2.79, "asymmetry": 0.02, "isotope": "2H", "quadrupole_coupling_size_MHz": 0.193, "highest_NQR_line_MHz": 0.146}, "H8": {"Vzz_1e21_V_per_m2": 2.75, "asymmetry": 0.09, "isotope": "2H", "quadrupole_coupling_size_MHz": 0.19, "highest_NQR_line_MHz": 0.146}, "H9": {"Vzz_1e21_V_per_m2": 2.72, "asymmetry": 0.09, "isotope": "2H", "quadrupole_coupling_size_MHz": 0.188, "highest_NQR_line_MHz": 0.145}, "H10": {"Vzz_1e21_V_per_m2": 2.79, "asymmetry": 0.07, "isotope": "2H", "quadrupole_coupling_size_MHz": 0.193, "highest_NQR_line_MHz": 0.148}, "H11": {"Vzz_1e21_V_per_m2": 2.73, "asymmetry": 0.1, "isotope": "2H", "quadrupole_coupling_size_MHz": 0.189, "highest_NQR_line_MHz": 0.146}, "H12": {"Vzz_1e21_V_per_m2": 2.79, "asymmetry": 0.1, "isotope": "2H", "quadrupole_coupling_size_MHz": 0.192, "highest_NQR_line_MHz": 0.149}, "H13": {"Vzz_1e21_V_per_m2": 3.45, "asymmetry": 0.18, "isotope": "2H", "quadrupole_coupling_size_MHz": 0.238, "highest_NQR_line_MHz": 0.189}, "H14": {"Vzz_1e21_V_per_m2": 2.93, "asymmetry": 0.06, "isotope": "2H", "quadrupole_coupling_size_MHz": 0.202, "highest_NQR_line_MHz": 0.155}, "H15": {"Vzz_1e21_V_per_m2": 2.75, "asymmetry": 0.08, "isotope": "2H", "quadrupole_coupling_size_MHz": 0.19, "highest_NQR_line_MHz": 0.146}, "H16": {"Vzz_1e21_V_per_m2": 2.87, "asymmetry": 0.05, "isotope": "2H", "quadrupole_coupling_size_MHz": 0.198, "highest_NQR_line_MHz": 0.151}, "H17": {"Vzz_1e21_V_per_m2": 2.71, "asymmetry": 0.1, "isotope": "2H", "quadrupole_coupling_size_MHz": 0.187, "highest_NQR_line_MHz": 0.145}, "In": {"Vzz_1e21_V_per_m2": 13.8, "asymmetry": 0.19, "isotope": "115In", "quadrupole_coupling_size_MHz": 257, "highest_NQR_line_MHz": 42.7}, "C1": {"Vzz_1e21_V_per_m2": 1.88, "asymmetry": 0.64}, "C2": {"Vzz_1e21_V_per_m2": 1.13, "asymmetry": 0.96}, "C3": {"Vzz_1e21_V_per_m2": 1.72, "asymmetry": 0.64}, "C4": {"Vzz_1e21_V_per_m2": -2.36, "asymmetry": 0.97}, "C5": {"Vzz_1e21_V_per_m2": 3.26, "asymmetry": 0.86}, "C6": {"Vzz_1e21_V_per_m2": 3.54, "asymmetry": 0.16}, "C7": {"Vzz_1e21_V_per_m2": 2.9, "asymmetry": 0.19}, "C8": {"Vzz_1e21_V_per_m2": 3.41, "asymmetry": 0.13}, "C9": {"Vzz_1e21_V_per_m2": 3.01, "asymmetry": 0.06}, "C10": {"Vzz_1e21_V_per_m2": 4.61, "asymmetry": 0.02}, "C11": {"Vzz_1e21_V_per_m2": 3.95, "asymmetry": 0.06}, "O": {"Vzz_1e21_V_per_m2": -17.5, "asymmetry": 0.76, "isotope": "17O", "quadrupole_coupling_size_MHz": 10.8, "highest_NQR_line_MHz": 2.98}, "S": {"Vzz_1e21_V_per_m2": 18.4, "asymmetry": 0.39, "isotope": "33S", "quadrupole_coupling_size_MHz": 30.8, "highest_NQR_line_MHz": 15.8}, "Br1": {"Vzz_1e21_V_per_m2": 32.0, "asymmetry": 0.14, "Vzz_axis": "towards a neighbouring In", "isotope": "79Br", "quadrupole_coupling_size_MHz": 239, "highest_NQR_line_MHz": 120}, "Br2": {"Vzz_1e21_V_per_m2": 19.3, "asymmetry": 0.41, "Vzz_axis": "at 63° to the line to its nearest atom, an H", "isotope": "79Br", "quadrupole_coupling_size_MHz": 144, "highest_NQR_line_MHz": 73.9}}}, "structure": {"cell": {"a": 7.063, "b": 9.985, "c": 12.24, "alpha": 82.76, "beta": 75.5, "gamma": 72.39}, "sites": [["N", "2i", -0.0004, 0.3955, 0.2355], ["N", "2i", 0.0809, 0.5194, 0.679], ["N", "2i", 0.1641, 0.2059, 0.0767], ["N", "2i", 0.2493, 0.4873, 0.4966], ["H", "2i", 0.0451, 0.6449, 0.1899], ["H", "2i", 0.091, 0.3359, 0.5617], ["H", "2i", 0.1304, 0.6268, 0.0418], ["H", "2i", 0.2083, 0.0088, 0.0237], ["H", "2i", 0.233, 0.6207, 0.3494], ["H", "2i", 0.2498, 0.0447, 0.4638], ["H", "2i", 0.3046, 0.5646, 0.1289], ["H", "2i", 0.3502, 0.2812, 0.5674], ["H", "2i", 0.3801, 0.9192, 0.3597], ["H", "2i", 0.3338, 0.4706, 0.9296], ["H", "2i", 0.3965, 0.4466, 0.3299], ["H", "2i", 0.2815, 0.2956, 0.4353], ["H", "2i", 0.3959, 0.1623, 0.2519], ["H", "2i", 0.4137, 0.0539, 0.8334], ["H", "2i", 0.4725, 0.5713, 0.3868], ["H", "2i", 0.4812, 0.2898, 0.7865], ["H", "2i", 0.4932, 0.9649, 0.6087], ["In", "2i", 0.0307, 0.8246, 0.7493], ["C", "2i", 0.107, 0.4368, 0.1415], ["C", "2i", 0.1474, 0.5764, 0.1245], ["C", "2i", 0.1714, 0.5748, 0.5821], ["C", "2i", 0.1949, 0.3349, 0.0535], ["C", "2i", 0.2403, 0.1095, -0.0007], ["C", "2i", 0.2422, 0.3415, 0.5167], ["C", "2i", 0.3095, 0.3674, 0.9482], ["C", "2i", 0.3428, 0.5346, 0.3844], ["C", "2i", 0.3553, 0.1353, 0.8934], ["C", "2i", 0.361, 0.0251, 0.3834], ["C", "2i", 0.3906, 0.2664, 0.8682], ["O", "2i", 0.285, 0.1276, 0.3001], ["S", "2i", 0.1976, 0.7448, 0.5536], ["Br", "2i", 0.0162, 0.9109, 0.2621], ["Br", "2i", 0.3541, 0.7514, 0.8463]], "relaxed_in": "r²SCAN+rVV10", "starting_structure": "a measured one from the Crystallography Open Database"}, "ground_state": {"method": "r²SCAN+rVV10", "program": "dft", "energy_above_hull_meV_per_atom": 209, "magnetic_order": "none"}, "notes_on_the_results": {"notes": ["By Löwdin's projections, Br1's p orbital along the axis of Vzz holds 1.63 electrons, and the two across it 1.93 each on average; Br2's p orbital along the axis of Vzz holds 1.71 electrons, and the two across it 1.91 each on average. These counts move charge from anions to cations, so they compare only between sites with like neighbours, and to about 0.03 electron. In our tests such counts followed large changes of a gradient, but not always those of about 10%.", "Where the asymmetry is near 1, Vzz's sign and axis say little."]}, "run_times": {"this_property": ["r²SCAN+rVV10 single point with electric field gradients (74 atoms, 60 k-points): 47 s on 16 vCPUs (Intel Xeon).", "r²SCAN+rVV10 single point (74 atoms, 60 k-points): 74 s on 16 vCPUs (Intel Xeon).", "Together these used 32 vCPU-minutes."]}}